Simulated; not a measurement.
{"formula": "K2UZr2Se6", "space_group": "C2/m", "property": "orbital make-up of the electronic states", "method": {"name": "r²SCAN+rVV10, with Löwdin's projections of the states", "program": "our DFT code", "known_error": "In our tests on 61 crystals, our DFT code and VASP agreed within 0.05 eV on a centre and 1 point on a share nine times in ten, but another choice of orbitals often changes a share by 10 to 60% of itself, and typically moves a centre by 0.1 eV, or by 0.3 for an early metal's d and 0.7 for a metal's p."}, "notes": ["Our DFT code projects the states on free atoms' orbitals, made orthogonal by Löwdin's method, and our own script averages over energy, so counts and shares are approximate.", "A shell's centre is the mean energy of the middle 80% of its filled states, over all its element's atoms, and its marks are the means around their 10% and 90% points. Its count includes its share of the bonds, so a formally empty shell has one too.", "Energies are from the Fermi level, and states are counted down to −12 eV, or −17 for K 3p, U 6d, Zr 4d and Se 4p. A shell may have gaps between its marks, so its centre is a mean and needn't be a level. Weight in a distant band can pull a mark far out, and the centre too.", "In reality the 5f states of U are much changed by spin–orbit coupling and by correlation, which are left out, so their figures are only a rough guide.", "Densities of states are of both spins, and are converged to about 5%, except beside narrow peaks and in dips. Those at the Fermi level are averaged over about 0.1 eV, so beside a steep edge they take in its tail.", "The empty d shell of K isn't projected on, though those of Ca, Sr and Ba are. So the other atoms' figures take in part of that weight, and can read up to about a fifth higher than they would beside one of those three.", "The rest of the states lies in shells that aren't named, such as most elements' outer s, or in no orbital, as between the atoms. Most metals' empty p shells aren't projected on, so their neighbours' counts and shares take in part of that weight.", "The d shell of U is wide enough to take in part of the neighbours' states, so its weight in the filled states and at the Fermi level can be too high.", "These states are calculated without spin–orbit coupling, which would split Se 4p.", "The remaining notes are on the crystal's structure and ground state.", "A partly filled 5f shell has several states in r²SCAN, and a calculation can end in one that is up to 0.1 eV per atom above the lowest, with another gap and another ranking of the magnetic orders. In our tests, r²SCAN's volumes for metals with moments on uranium ran from 4% too small to 7% too large.", "DFT can miss strong correlation in the 5f bands of uranium, so the real states at the Fermi level may be quite different.", "r²SCAN+rVV10 can give a metal moments that are too large, or that the real one lacks, and can choose the wrong order."], "caution": "The crystal's structure or ground state is in some doubt; see the notes after the results.", "values": {"filled_shells": {"K 3p": {"electrons_per_atom": 6.0, "centre_eV": -15.23, "lower_mark_eV": -15.4, "upper_mark_eV": -14.9}, "U 6d": {"electrons_per_atom": 2.3, "centre_eV": null, "lower_mark_eV": null, "upper_mark_eV": -2.0}, "U 5f": {"electrons_per_atom": 3.0, "centre_eV": -1.01, "lower_mark_eV": -3.0, "upper_mark_eV": -0.5}, "Zr 4d": {"electrons_per_atom": 2.7, "centre_eV": null, "lower_mark_eV": null, "upper_mark_eV": -0.5}, "Se 4p": {"electrons_per_atom": 4.7, "centre_eV": -3.77, "lower_mark_eV": -5.1, "upper_mark_eV": -2.6}}, "states_at_the_fermi_level_per_eV_per_atom": 0.35, "mean_states_per_eV_per_atom_in_ranges_from_the_fermi_level": {"−1.5 to 0 eV": 0.24, "−0.3 to 0 eV": 0.2, "0 to 0.3 eV": 0.53, "0 to 1.5 eV": 0.89}, "shares_at_the_fermi_level_percent": {"Zr 4d": 55, "Se 4p": 14, "U 6d": 13, "U 5f": 11, "the rest": 7}, "states_at_the_fermi_level_per_eV_per_atom_of_its_element": {"U 6d": 0.52, "U 5f": 0.42, "Zr 4d": 1.07, "Se 4p": 0.088}}, "structure": {"cell": {"a": 6.809, "b": 11.904, "c": 8.105, "beta": 105.87}, "sites": [["K", "4g", 0, 0.1621, 0], ["U", "2c", 0, 0, 0.5], ["Zr", "4h", 0, 0.3329, 0.5], ["Se", "4i", 0.2882, 0, 0.2945], ["Se", "8j", 0.2416, 0.1747, 0.7046]], "relaxed_in": "r²SCAN+rVV10", "starting_structure": "a calculated one from the Alexandria database"}, "ground_state": {"method": "r²SCAN+rVV10", "program": "our DFT code", "energy_above_hull_meV_per_atom": 27, "magnetic_order": "antiferromagnetic", "kind_of_order_is_decided_in_this_method": false}, "notes_on_the_results": {"notes": ["Part of U 6d lies far down, among the s bands, which pull its lower mark down to −13.8 eV, and can pull its centre too, which comes out at −5.16 eV, so neither is given as a value.", "Part of Zr 4d lies far down, among the s bands, which pull its lower mark down to −9.0 eV, and can pull its centre too, which comes out at −3.76 eV, so neither is given as a value.", "Within 1.5 eV of the Fermi level the density of states, per eV and atom and averaged over about 0.1 eV, is highest (1.49) at the upper end of that range. Unaveraged, it is under 0.002, as in a gap or a very light band, from about −1.93 to −0.93 eV.", "The remaining notes are on the crystal's structure and ground state.", "The ground state's moments on uranium are the spins alone, without the orbital moments that spin–orbit coupling brings. The real moments on uranium, and their order, may be quite different, and in many such metals they vanish.", "The magnetic order is undecided, since the lowest states are too close to rank with confidence."]}, "run_times": {"this_property": ["Our DFT code, r²SCAN+rVV10 single point with density of states (22 atoms, 108 k-points, 605-point k-mesh for the density of states, spin-polarised): 5.3 min on 16 vCPUs (AMD EPYC)."]}}